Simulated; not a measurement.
{"series": "Sb on Mg's site in different crystals", "what_changes": "the host, in order of its band gap", "about": "These values are gathered from the members' own records, and the series may have further members that aren't given here. A pair of members is compared in the methods that have both. The methods disagree on it if two put it in opposite orders, each by more than any stated margin, and it's otherwise too close to tell if one is within that margin. Signs are counted likewise. A percentage is null where the mean size is within the margin. Agreement between methods doesn't show that they're right.", "quantities": [{"quantity": "the donor level, at which it stops being positive, in eV below the conduction-band bottom", "methods_and_checks": ["Each member is one guest atom in a supercell at one k-point, corrected for the cell's size, and usually by a larger cell in r²SCAN, which in narrow gaps has four. With VASP its structures were searched for in PBEsol and relaxed in r²SCAN, with rVV10 where that is named. The hybrids HSE06 and DD-RSH-CAM, in our DFT code, start mainly from those and from each other's, and r²SCAN's levels are set against HSE06's band edges, so the three aren't independent. Spin–orbit coupling is left out. Where an element has several sites, members may be on different ones. A value that isn't settled is left out, and the members' own records have further doubts. On 104 measured levels r²SCAN was 14% of the gap off on average, which passed our mark. It missed on 3d metals on a site and in Ge. On 105 measured levels HSE06 was 13% of the gap off on average, which passed our mark. It missed on 3d metals on a site, on interstitials and in Ge. On 98 measured levels DD-RSH-CAM was 16% of the gap off on average, which passed our mark. It missed on 3d metals on a site, on interstitials, in Ge, on single acceptors, on interstitial hydrogen and on 3d metals. The tests of the method as it's run here weren't blind: the calculation, and our rules for which values count, were refined after results on those cases had been seen, though nothing was fitted to them. In earlier blind tests against measurement, all three passed our mark on hydrogen and missed it on single donors, and r²SCAN passed it on 3d metals and missed it on single acceptors. A level in the gap is never negative, so the tally of signs says nothing here."], "members": [{"member": "MgZn7Se8 (F-43m)", "r²SCAN": 0.49, "HSE06": 0.48, "DD-RSH-CAM": 0.87}, {"member": "MgZn3Se4 (P-43m)", "r²SCAN": 0.57, "HSE06": 0.57, "DD-RSH-CAM": 0.97}, {"member": "Mg3CdTe4 (P-43m)", "r²SCAN+rVV10": 1.03, "HSE06": 1.02, "DD-RSH-CAM": 1.34}, {"member": "MgZnSe2 (P-4m2)", "r²SCAN+rVV10": 0.86, "HSE06": 0.83, "DD-RSH-CAM": 1.25}, {"member": "MgZnO2 (Pmc2_1)", "note": "None is counted, though there may be one, in r²SCAN. It isn't settled in HSE06 and DD-RSH-CAM."}, {"member": "MgO (Fm-3m)", "note": "It is (+1/−1) in DD-RSH-CAM.", "r²SCAN": 0.55, "HSE06": 0.62, "DD-RSH-CAM": 1.31}, {"member": "MgAl2O4 (Fd-3m)", "r²SCAN": 1.65, "HSE06": 1.78, "DD-RSH-CAM": 2.55}, {"member": "MgF2 (P4_2/mnm)", "r²SCAN": 2.74, "HSE06": 2.73, "DD-RSH-CAM": 4.4}], "agreement": {"margin": 0.05, "all methods": {"on_each_member's_sign": {"agree": 7, "disagree": 0}, "on_each_pair's_order": {"agree": 18, "disagree": 1, "too_close_to_tell": 2}}, "DD-RSH-CAM against HSE06": {"on_each_member's_sign": {"agree": 7, "disagree": 0}, "on_each_pair's_order": {"agree": 18, "disagree": 1, "too_close_to_tell": 2}, "mean_difference": 0.666, "mean_absolute_difference_as_percent_of_the_mean_size": 58.0, "mean_absolute_difference_in_changes_between_members_as_percent_of_their_mean_size": 53.3}, "r²SCAN against HSE06": {"on_each_member's_sign": {"agree": 5, "disagree": 0}, "on_each_pair's_order": {"agree": 9, "disagree": 0, "too_close_to_tell": 1}, "mean_difference": -0.036, "mean_absolute_difference_as_percent_of_the_mean_size": 3.6, "mean_absolute_difference_in_changes_between_members_as_percent_of_their_mean_size": 6.3}, "r²SCAN+rVV10 against HSE06": {"on_each_member's_sign": {"agree": 2, "disagree": 0}, "on_each_pair's_order": {"agree": 1, "disagree": 0}, "mean_difference": 0.02, "mean_absolute_difference_as_percent_of_the_mean_size": 2.2, "mean_absolute_difference_in_changes_between_members_as_percent_of_their_mean_size": 10.5}}}, {"quantity": "the acceptor level, at which it turns negative, in eV above the valence-band top", "methods_and_checks": ["Each member is one guest atom in a supercell at one k-point, corrected for the cell's size, and usually by a larger cell in r²SCAN, which in narrow gaps has four. With VASP its structures were searched for in PBEsol and relaxed in r²SCAN, with rVV10 where that is named. The hybrids HSE06 and DD-RSH-CAM, in our DFT code, start mainly from those and from each other's, and r²SCAN's levels are set against HSE06's band edges, so the three aren't independent. Spin–orbit coupling is left out. Where an element has several sites, members may be on different ones. A value that isn't settled is left out, and the members' own records have further doubts. On 104 measured levels r²SCAN was 14% of the gap off on average, which passed our mark. It missed on 3d metals on a site and in Ge. On 105 measured levels HSE06 was 13% of the gap off on average, which passed our mark. It missed on 3d metals on a site, on interstitials and in Ge. On 98 measured levels DD-RSH-CAM was 16% of the gap off on average, which passed our mark. It missed on 3d metals on a site, on interstitials, in Ge, on single acceptors, on interstitial hydrogen and on 3d metals. The tests of the method as it's run here weren't blind: the calculation, and our rules for which values count, were refined after results on those cases had been seen, though nothing was fitted to them. In earlier blind tests against measurement, all three passed our mark on hydrogen and missed it on single donors, and r²SCAN passed it on 3d metals and missed it on single acceptors. A level in the gap is never negative, so the tally of signs says nothing here."], "members": [{"member": "MgZn7Se8 (F-43m)", "note": "None was found in r²SCAN and HSE06.", "DD-RSH-CAM": 2.94}, {"member": "MgZn3Se4 (P-43m)", "r²SCAN": 2.51, "HSE06": 2.54, "DD-RSH-CAM": 3.0}, {"member": "Mg3CdTe4 (P-43m)", "r²SCAN+rVV10": 2.28, "HSE06": 2.19, "DD-RSH-CAM": 2.51}, {"member": "MgZnSe2 (P-4m2)", "r²SCAN+rVV10": 2.75, "HSE06": 2.71, "DD-RSH-CAM": 3.15}, {"member": "MgZnO2 (Pmc2_1)", "note": "None is counted, though there may be one, in r²SCAN. It isn't settled in HSE06 and DD-RSH-CAM."}, {"member": "MgO (Fm-3m)", "note": "It is (+1/−1) in DD-RSH-CAM.", "r²SCAN": 6.16, "HSE06": 5.96, "DD-RSH-CAM": 7.22}, {"member": "MgAl2O4 (Fd-3m)", "r²SCAN": 6.35, "HSE06": 6.14, "DD-RSH-CAM": 7.47}, {"member": "MgF2 (P4_2/mnm)", "r²SCAN": 7.9, "HSE06": 7.85, "DD-RSH-CAM": 10.97}], "agreement": {"margin": 0.05, "all methods": {"on_each_member's_sign": {"agree": 6, "disagree": 0}, "on_each_pair's_order": {"agree": 15, "disagree": 0}}, "HSE06 against DD-RSH-CAM": {"on_each_member's_sign": {"agree": 6, "disagree": 0}, "on_each_pair's_order": {"agree": 15, "disagree": 0}, "mean_difference": -1.16, "mean_absolute_difference_as_percent_of_the_mean_size": 20.2, "mean_absolute_difference_in_changes_between_members_as_percent_of_their_mean_size": 29.2}, "r²SCAN against DD-RSH-CAM": {"on_each_member's_sign": {"agree": 4, "disagree": 0}, "on_each_pair's_order": {"agree": 6, "disagree": 0}, "mean_difference": -1.44, "mean_absolute_difference_as_percent_of_the_mean_size": 20.0, "mean_absolute_difference_in_changes_between_members_as_percent_of_their_mean_size": 32.3}, "r²SCAN+rVV10 against DD-RSH-CAM": {"on_each_member's_sign": {"agree": 2, "disagree": 0}, "on_each_pair's_order": {"agree": 1, "disagree": 0}, "mean_difference": -0.315, "mean_absolute_difference_as_percent_of_the_mean_size": 11.1, "mean_absolute_difference_in_changes_between_members_as_percent_of_their_mean_size": 26.6}}}, {"quantity": "formation energy from the elements at 0 K, with the Fermi level in mid-gap, in eV", "methods_and_checks": ["The guest comes from its element at 0 K, and any atom that it replaces returns to its own, so no compound limits their chemical potentials. The Fermi level is in the middle of HSE06's gap, and each method has its own lowest charge there. The elements have r²SCAN's structures and magnetic orders in each method, but for weak moments and moves worth under 0.05 eV, and any change that r²SCAN found in a larger supercell is added in each. Unless it's noted otherwise, the r²SCAN and rev-vdW-DF2 values are VASP's, shifted by our DFT code's difference from it on single points in r²SCAN. The HSE06 value comes from the same code and supercells as its levels, with no dispersion forces. The rev-vdW-DF2 value comes from single points in VASP on r²SCAN's structures and spins, at each charge within 0.5 eV of the lowest in r²SCAN. HSE06's and rev-vdW-DF2's formation energies haven't been checked against measurements."], "members": [{"member": "MgZn7Se8 (F-43m)", "r²SCAN": 3.96, "HSE06": 3.96, "rev-vdW-DF2": 3.55}, {"member": "MgZn3Se4 (P-43m)", "r²SCAN": 3.83, "HSE06": 3.84, "rev-vdW-DF2": 3.41}, {"member": "Mg3CdTe4 (P-43m)", "r²SCAN+rVV10": 3.18, "HSE06": 3.2, "rev-vdW-DF2": 2.84}, {"member": "MgZnSe2 (P-4m2)", "r²SCAN+rVV10": 3.79, "HSE06": 3.82, "rev-vdW-DF2": 3.4}, {"member": "MgZnO2 (Pmc2_1)", "r²SCAN": 4.22, "rev-vdW-DF2": 4.02}, {"member": "MgO (Fm-3m)", "r²SCAN": 7.03, "HSE06": 6.97, "rev-vdW-DF2": 6.58}, {"member": "MgAl2O4 (Fd-3m)", "r²SCAN": 6.8, "HSE06": 6.84, "rev-vdW-DF2": 6.44}, {"member": "MgF2 (P4_2/mnm)", "r²SCAN": 6.49, "HSE06": 6.46, "rev-vdW-DF2": 6.12}], "agreement": {"margin": 0.1, "all methods": {"on_each_member's_sign": {"agree": 8, "disagree": 0}, "on_each_pair's_order": {"agree": 25, "disagree": 0, "too_close_to_tell": 1}}, "HSE06 against rev-vdW-DF2": {"on_each_member's_sign": {"agree": 7, "disagree": 0}, "on_each_pair's_order": {"agree": 20, "disagree": 0, "too_close_to_tell": 1}, "mean_difference": 0.393, "mean_absolute_difference_as_percent_of_the_mean_size": 8.5, "mean_absolute_difference_in_changes_between_members_as_percent_of_their_mean_size": 2.0}, "r²SCAN against rev-vdW-DF2": {"on_each_member's_sign": {"agree": 6, "disagree": 0}, "on_each_pair's_order": {"agree": 15, "disagree": 0}, "mean_difference": 0.368, "mean_absolute_difference_as_percent_of_the_mean_size": 7.3, "mean_absolute_difference_in_changes_between_members_as_percent_of_their_mean_size": 5.5}, "r²SCAN+rVV10 against rev-vdW-DF2": {"on_each_member's_sign": {"agree": 2, "disagree": 0}, "on_each_pair's_order": {"agree": 1, "disagree": 0}, "mean_difference": 0.365, "mean_absolute_difference_as_percent_of_the_mean_size": 11.7, "mean_absolute_difference_in_changes_between_members_as_percent_of_their_mean_size": 8.9}}}]}